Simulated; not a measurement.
{"formula": "PrTm3S6", "space_group": "P2_1/m", "property": "effective masses", "method": {"name": "r²SCAN without spin–orbit coupling or phonons, as the bare bands' conductivity masses, averaged over each edge's carriers at 300 K", "program": "Our DFT code and BoltzTraP2 26.3.1", "known_error": "We have no test with 4f electrons in the core, and in our tests against HSE06 with spin–orbit coupling, r²SCAN's mean masses were 8% off for the electrons of 12 semiconductors and 13% off for the holes of nine, which were mostly too light."}, "notes": ["A carrier's mass is the harmonic mean over directions.", "The distance to the next band is the least at one k-point, among the states within 0.1 eV of the edge.", "Real 4f levels, which are left out, can lie within the gap, and then take the place of a band edge.", "The remaining notes are on the crystal's structure and ground state.", "Pr and Tm are calculated as trivalent, with their 4f electrons held in the core, so those moments and levels are left out. Their PAW files are pslibrary's, regenerated with an added f projector that was set by agreement with VASP.", "Tm's empty 4f level may really lie below the conduction band, and narrow the gap.", "The gap in r²SCAN is typically 20 to 30% too narrow, by our tests."], "structure": {"cell": {"a": 10.973, "b": 3.949, "c": 11.239, "beta": 108.91}, "sites": [["Pr", "2e", 0.0505, 0.25, 0.1965], ["Tm", "2e", 0.1616, 0.25, 0.5877], ["Tm", "2e", 0.4436, 0.25, 0.3333], ["Tm", "2e", 0.6792, 0.25, 0.0015], ["S", "2e", 0.121, 0.25, 0.9638], ["S", "2e", 0.3933, 0.25, 0.5571], ["S", "2e", 0.4777, 0.25, 0.1115], ["S", "2e", 0.731, 0.25, 0.7706], ["S", "2e", 0.8009, 0.25, 0.2514], ["S", "2e", 0.9182, 0.25, 0.5914]], "relaxed_in": "r²SCAN", "starting_structure": "a calculated one from the Materials Project"}, "values": {"electron_mass_mₑ": 0.68, "electron_masses_by_direction_mₑ": {"along b": 0.4, "at 14° from [101]": 0.87, "at 16° from [10−1]": 1.4}, "electron_density_of_states_mass_mₑ": 0.77, "effective_density_of_conduction_states_at_300_K_per_cm3": 1.7e+19, "conduction_bottom_at": "Γ", "distance_to_the_next_conduction_band_eV": 0.64, "hole_mass_mₑ": 0.73, "hole_masses_by_direction_mₑ": {"at 3° from [10−1]": 0.35, "along b": 1.4, "at 5° from [101]": 1.9}, "hole_density_of_states_mass_mₑ": 0.97, "effective_density_of_valence_states_at_300_K_per_cm3": 2.4e+19, "valence_top_at": "Γ", "distance_to_the_next_valence_band_eV": 0.32}, "ground_state": {"method": "r²SCAN", "program": "our DFT code", "energy_above_hull_meV_per_atom": 0, "magnetic_order_without_4f_moments": "none"}, "run_times": {"this_property": ["Our DFT code, r²SCAN single point with band energies, 6 runs (20 atoms, 24 k-points): from 11 s (bands at 39 k-points) to 28 s (bands at 320 k-points) on 16 vCPUs (AMD EPYC), summing to 2.1 min.", "BoltzTraP2, band interpolation and Boltzmann transport (20 atoms, 4 bands, 568 irreducible k-points): 16 s on 4 vCPUs (AMD EPYC).", "Together these used 34 vCPU-minutes."]}}